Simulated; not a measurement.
{"formula": "Co5CuGe3", "space_group": "P6_3/mcm", "property": "relaxed structure and formation energy", "method": {"name": "r²SCAN", "program": "dft", "known_error": "On magnetic metals in our tests, it missed measured formation enthalpies by 0.08 eV per atom and volumes by 2% on average. Its competing phases and elements may have used any of our builds. Put on one zero, their energies agreed within 0.13 meV per atom in nine of ten, but about one magnetic run in fifty ended in another state."}, "notes": ["A learned potential took the relaxation's first steps, and DFT finished it. No distortion of lower symmetry was looked for, except any that an order of spins or orbitals brings, so the crystal may be unstable against one.", "The hull is built from a list of measured and predicted phases of these elements, in the same method. Most of those were relaxed by a learned potential and then loosely by DFT, which in a few left the potential's cell as it was.", "In our tests the cohesive energies of 22 transition metals missed by 0.4 eV per atom on average, and a compound carries its elements' errors in proportion.", "The states at the Fermi level are averaged over about 0.1 eV.", "A label such as Co1 counts that element's sites, in the structure's order.", "The formation energy is relative to ferromagnetic fcc Co (lower in r²SCAN than its usual form), fcc Cu and diamond Ge.", "Our list of phases has no other structure of this formula, so none was compared.", "r²SCAN puts the magnetic metals Cr, Fe and Co too low in energy beside many of their compounds, so one that has been made can seem unstable, most of all where that element is among its competing phases. In our tests, the formation energies of CoSb, Co₂P, Zr₂Co, HfCo₂, FeGe, FeSi and Cr₃Si lay about 0.1 to 0.2 eV per atom above measured ones, but those of Pt's alloys with Cr or Fe (CrPt₃, FePt, FePt₃ and Fe₃Pt) lay about as far below.", "r²SCAN can give a metal moments that are too large, or that the real one lacks, and can choose the wrong order."], "caution": "Some of these results are doubtful; see the notes after them.", "values": {"formation_energy_eV_per_atom": 0.019, "energy_above_hull_meV_per_atom": 88, "cohesive_energy_eV_per_atom": 4.33, "band_gap_eV": 0.0, "states_at_fermi_level_per_eV_per_atom": 0.34, "unenhanced_sommerfeld_coefficient_mJ_per_K2_per_mol_of_atoms": 0.8, "density_g_per_cm3": 9.19, "volume_Å3_per_atom": 11.56, "magnetic_order": "ferrimagnetic", "kind_of_order_is_decided_in_this_method": true, "net_moment_μB_per_formula_unit": 1.1, "dimensions_of_bonding": 3, "is_polar": false, "nearest_neighbours_Å": {"Co–Ge": 2.32, "Co–Co": 2.46, "Cu–Cu": 2.46}, "neighbours": {"Co1": "8 Co (2 at 2.46 and 6 at 2.72 Å) and 6 Ge at 2.55 Å", "Co2": "5 Ge (1 at 2.32, 2 at 2.36 and 2 at 2.49 Å), 2 Cu at 2.47 Å and 4 Co at 2.72 Å", "Cu": "2 Cu at 2.46 Å, 6 Co at 2.47 Å and 6 Ge at 2.81 Å", "Ge": "9 Co at 2.32 to 2.55 Å and 2 Cu at 2.81 Å"}, "shortest_distances_of_other_pairs_Å": {"Ge–Ge": 3.13}, "lowest_mixture_of_other_formulas": [{"formula": "CoGe", "space_group": "Pnma", "share_of_atoms": 0.667, "formation_energy_eV_per_atom": -0.104, "structure_is_by_analogy": true}, {"formula": "Co", "share_of_atoms": 0.222}, {"formula": "Cu", "share_of_atoms": 0.111}], "energy_above_that_mixture_meV_per_atom": 88}, "structure": {"cell": {"a": 6.99, "c": 4.919}, "sites": [["Co", "4d", "1/3", "2/3", 0], ["Co", "6g", 0.3064, 0, 0.25], ["Cu", "2b", 0, 0, 0], ["Ge", "6g", 0.6386, 0, 0.25]], "relaxed_in": "r²SCAN", "before_relaxation": {"source": "a calculated one from the Alexandria database", "space_group": "P6_3/mcm", "cell": {"a": 6.996, "c": 5.02}, "sites": [["Co", "4d", "1/3", "2/3", 0], ["Co", "6g", 0.3089, 0, 0.25], ["Cu", "2b", 0, 0, 0], ["Ge", "6g", 0.6393, 0, 0.25]]}}, "notes_on_the_results": {"notes": ["The relaxed crystal is itself among the listed phases, one from Alexandria.", "In its magnetic order, a distortion shifts atoms by up to 0.02 Å, which is averaged out in the structure that is given."]}, "run_times": {"relaxation_and_ground_state": ["The learned potential PET-OMat, first guess at the structure, which DFT may not use (18 atoms): 11 s on 4 vCPUs (AMD EPYC).", "r²SCAN single point, 3 runs (18 atoms): from 13 s (80 k-points, spin-polarised) to 50 s (490 k-points, spin-polarised) on 4 vCPUs (AMD EPYC), summing to 77 s.", "r²SCAN single point, 48 runs (spin-polarised): from 11 s to 5.1 min (both of those: 18 atoms, 288 k-points, light settings) on 16 vCPUs, summing to 70 min.", "r²SCAN relaxation (18 atoms, 216 k-points, spin-polarised, 7 steps): 55 s on 4 vCPUs (Intel Xeon 6975P-C).", "r²SCAN relaxation, 3 runs (18 atoms, 216 k-points, spin-polarised): from 63 s to 93 s (both of those: 7 steps) on 16 vCPUs, summing to 4.1 min.", "r²SCAN single point, 3 runs (18 atoms, 288 k-points, spin-polarised, light settings): 85 s to 3.9 min each on 16 vCPUs (AMD EPYC), summing to 8.2 min.", "r²SCAN single point, 5 runs (18 atoms, 288 k-points, spin-polarised, light settings): 3.0 to 8.8 min each on 32 vCPUs (AMD EPYC), summing to 27 min.", "r²SCAN single point, with its SCF unconverged, 4 runs (18 atoms, 288 k-points, spin-polarised, light settings): 5.3 to 17 min each on 16 vCPUs, summing to 40 min.", "r²SCAN single point with band energies (18 atoms, 490 k-points, bands at 120 k-points, spin-polarised): 1.8 min on 16 vCPUs (Intel Xeon).", "Together these used 48 vCPU-hours."]}}